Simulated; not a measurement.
{"formula": "Ba2MgGa4Sn3", "space_group": "P-4m2", "property": "electric field gradients and quadrupole couplings", "method": {"name": "r²SCAN", "program": "dft", "known_error": "In our tests on 74 crystals, 83 quadrupole couplings of various elements lay typically 10% from the measured ones, and within 25% four times in five, though small ones can be far off."}, "notes": ["The gradients are for atoms at rest. Vzz is the tensor's principal value of largest size. A coupling is the size of eQVzz/h, for the isotope's tabulated quadrupole moment Q (Stone, IAEA, INDC(NDS)-0833, 2021). A site's number counts its element's sites in the structure's order.", "Spin–orbit coupling is left out, which can move the gradients at and beside Sn. In our tests it moved some heavy elements' by next to nothing, and Bi's in Bi₂Se₃ by over half.", "The remaining notes are on the crystal's structure and ground state.", "r²SCAN puts grey tin, the reference for Sn, about 0.1 eV per atom too far below white tin, the metal (against the real difference in Mehl et al., arXiv:2010.07168). So a metal's formation energy can be about 0.1 eV too high for each Sn atom, as our fit to measured intermetallics also finds, with a wide scatter. That changes its energy above the hull only where elemental Sn is a competing phase."], "caution": "Some of these results are doubtful; see the notes after them.", "structure": {"cell": {"a": 4.955, "c": 10.911}, "sites": [["Ba", "2g", 0, 0.5, 0.2559], ["Mg", "1a", 0, 0, 0], ["Ga", "1c", 0.5, 0.5, 0.5], ["Ga", "1d", 0, 0, 0.5], ["Ga", "2g", 0, 0.5, 0.8736], ["Sn", "1b", 0.5, 0.5, 0], ["Sn", "2g", 0, 0.5, 0.6234]], "relaxed_in": "r²SCAN", "starting_structure": "a calculated one from the Alexandria database"}, "values": {"sites": {"Ba": {"Vzz_1e21_V_per_m2": 2.03, "asymmetry": 0.32, "isotope": "137Ba", "quadrupole_coupling_size_MHz": 11.6, "highest_NQR_line_MHz": 5.9}, "Mg": {"Vzz_1e21_V_per_m2": -0.76, "asymmetry": 0.0, "isotope": "25Mg", "quadrupole_coupling_size_MHz": 3.67, "highest_NQR_line_MHz": 1.1}, "Ga1": {"Vzz_1e21_V_per_m2": -3.41, "asymmetry": 0.0, "Vzz_axis": "along c", "isotope": "69Ga", "quadrupole_coupling_size_MHz": 14.1, "highest_NQR_line_MHz": 7.05}, "Ga2": {"Vzz_1e21_V_per_m2": -3.76, "asymmetry": 0.0, "Vzz_axis": "along c", "isotope": "69Ga", "quadrupole_coupling_size_MHz": 15.5, "highest_NQR_line_MHz": 7.77}, "Ga3": {"Vzz_1e21_V_per_m2": -6.81, "asymmetry": 0.58, "Vzz_axis": "at right angles to c", "isotope": "69Ga", "quadrupole_coupling_size_MHz": 28.2, "highest_NQR_line_MHz": 14.8}, "Sn1": {"Vzz_1e21_V_per_m2": -16.7, "asymmetry": 0.0}, "Sn2": {"Vzz_1e21_V_per_m2": -1.52, "asymmetry": 0.54}}}, "ground_state": {"method": "r²SCAN", "program": "dft", "energy_above_hull_meV_per_atom": 77, "magnetic_order": "none"}, "notes_on_the_results": {"notes": ["At Ga1, a coarser mesh of k-points changes the gradient by 6%.", "By Löwdin's projections, Ga1's p orbital along the axis of Vzz holds 0.74 electrons, and the two across it 0.62 each on average; Ga2's p orbital along the axis of Vzz holds 0.74 electrons, and the two across it 0.62 each on average; Ga3's p orbital along the axis of Vzz holds 1.10 electrons, and the two across it 0.73 each on average. These counts move charge from anions to cations, so they compare only between sites with like neighbours, and to about 0.03 electron. In our tests such counts followed large changes of a gradient, but not always those of about 10%.", "At Ba, Mg, Sn1 and Sn2, a coarser mesh of k-points may change the gradient by up to a quarter, or by 0.04 × 10²¹ V/m² where it is small."]}, "run_times": {"this_property": ["r²SCAN single point with electric field gradients (10 atoms, 1,440 k-points): 35 s on 16 vCPUs (Intel Xeon).", "r²SCAN single point with electric field gradients (10 atoms, 648 k-points): 30 s on 4 vCPUs (AMD EPYC).", "r²SCAN single point (10 atoms, 384 k-points): 32 s on 4 vCPUs (AMD EPYC).", "Together these used 13 vCPU-minutes."]}}